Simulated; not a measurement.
{"formula": "C11H11BF2O3S", "space_group": "P-1", "property": "band gap", "method": {"name": "HSE06, without phonons or spin–orbit coupling, but for the values that name the coupling", "program": "dft", "known_error": ""}, "notes": ["HSE06's band edges were sought on its k-mesh, at points where the ground state's bands lie at or near their edges, and where its own levels pointed to a narrower gap. So a place that symmetry doesn't fix is usually taken from those bands, and is only rough.", "Coordinates of k are in the reciprocal axes of the conventional cell."], "values": {"band_gap_eV": 3.0, "gap_type": "indirect", "valence_top_at": "zone-boundary point k = (0, 0.5, −0.5)", "conduction_bottom_at": "Γ", "least_direct_gap_eV": 3.1, "least_direct_gap_at": "near k = (0.05, 0.2, −0.2)", "band_gap_with_spin_orbit_eV": 3.0}, "structure": {"cell": {"a": 7.919, "b": 7.805, "c": 10.808, "alpha": 104.11, "beta": 101.79, "gamma": 113.22}, "sites": [["C", "2i", 0.0169, 0.2509, 0.4664], ["C", "2i", 0.095, 0.2112, 0.6908], ["C", "2i", 0.1537, 0.2686, 0.5867], ["C", "2i", 0.1748, 0.7891, 0.548], ["C", "2i", 0.2286, 0.2274, 0.8025], ["C", "2i", 0.2493, 0.5984, 0.0531], ["C", "2i", 0.297, 0.8181, 0.6721], ["C", "2i", 0.3513, 0.3418, 0.5995], ["C", "2i", 0.3737, 0.1079, 0.1357], ["C", "2i", 0.4265, 0.3043, 0.8147], ["C", "2i", 0.4879, 0.3614, 0.7119], ["H", "2i", 0.0573, 0.8504, 0.3173], ["H", "2i", 0.1836, 0.1785, 0.8813], ["H", "2i", 0.1789, 0.5904, 0.9529], ["H", "2i", 0.1948, 0.4492, 0.0582], ["H", "2i", 0.2307, 0.8008, 0.4658], ["H", "2i", 0.2211, 0.6925, 0.1305], ["H", "2i", 0.2203, 0.0694, 0.1149], ["H", "2i", 0.3605, 0.581, 0.2811], ["H", "2i", 0.3969, 0.3832, 0.519], ["H", "2i", 0.3894, -0.005, 0.0641], ["H", "2i", 0.4538, 0.2541, 0.1303], ["B", "2i", 0.025, 0.7141, 0.7546], ["O", "2i", 0.0845, 0.2722, 0.3667], ["O", "2i", 0.2379, 0.8, 0.7738], ["O", "2i", 0.4535, 0.6837, 0.0722], ["S", "2i", 0.4601, 0.1155, 0.3053], ["F", "2i", 0.0033, 0.8194, 0.8676], ["F", "2i", 0.0441, 0.4854, 0.2593]], "relaxed_in": "r²SCAN+rVV10", "starting_structure": "a measured one from the Crystallography Open Database"}, "ground_state": {"method": "r²SCAN+rVV10", "program": "dft", "energy_above_hull_meV_per_atom": 169, "band_gap_eV": 2.38, "magnetic_order": "none"}, "notes_on_the_results": {"notes": ["Spin–orbit coupling doesn't change the gap in r²SCAN on this structure, and so is taken not to change HSE06's."]}, "run_times": {"this_property": ["HSE06 single point with band energies (58 atoms, 18 k-points, bands at 7 k-points): 19 s on 32 vCPUs (AMD EPYC).", "r²SCAN single point, 2 runs (58 atoms): 8 s (18 k-points) and 20 s (75 k-points) on 16 vCPUs (Intel Xeon).", "r²SCAN single point with band energies, 3 runs (58 atoms, 18 k-points): from 16 s (bands at 15 k-points) to 37 s (bands at 94 k-points) on 16 vCPUs (Intel Xeon), summing to 77 s.", "r²SCAN+SOC single point with band energies (58 atoms, 18 k-points, with a search for the band edges over many further k-points): 31 s on 16 vCPUs (Intel Xeon).", "Together these used 46 vCPU-minutes.", "Of these, the runs added for a study of the band edges with spin–orbit coupling (methods run: r²SCAN, r²SCAN+SOC) used 36 vCPU-minutes.", "A calculation may also rest on runs that weren't added for it."]}}